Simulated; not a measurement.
{"formula": "Ag2PO3F", "space_group": "C2/c", "property": "point defect", "of": {"defect": "O on F's site"}, "method": {"name": "HSE06 supercell at one k-point, with the atoms held where r²SCAN left them after a search in PBEsol, and corrected for its size", "program": "VASP 6.6.1, with our DFT code for the band gap and the permittivities, and pydefect 0.10.1 for the correction", "known_error": "This sort of defect wasn't checked systematically, but donors' levels deeper than 0.1 eV were 0.3 eV from measured ones on average, and anion vacancies' 0.5 eV; it binds localised holes less deeply than our study in r²SCAN, by up to 2 eV in the widest gaps."}, "notes": ["Charges from +1 to −1 were calculated, in a supercell of 112 atoms whose images lie 10.8 Å apart. There, at one mean-value k-point, away from Γ, VASP relaxed ten defect structures with PBEsol, and then, with r²SCAN, the best at each charge that the defect held. A relaxation stops, often at its first step in the second functional, once it is predicted to gain under 4 meV more in the first or 8 meV in the second, and that gain is counted. One that runs out of steps may have up to 50 meV left. The size correction (after Kumagai and Oba) uses a static permittivity of 7.5 to 9.1 by axis.", "Only the nearest neighbours are listed, so longer bonds may be left out.", "The remaining notes are on the crystal's structure and ground state.", "r²SCAN puts Cu's and Ag's filled d levels too high, so such a compound's gap is typically 0.8 to 1.5 eV too narrow, and can close."], "caution": "Some of these results are doubtful; see the notes after them.", "values": {"host_band_gap_eV": 2.67, "stable_charges": [0, -1], "further_charges_may_be_stable": true, "transition_levels": [{"charges": "0/-1", "above_valence_band_eV": 0.72, "below_conduction_band_eV": 1.95}]}, "structure": {"cell": {"a": 9.35, "b": 5.446, "c": 14.825, "beta": 84.83}, "sites": [["Ag", "4a", 0, 0, 0], ["Ag", "4e", 0, 0.0336, 0.25], ["Ag", "8f", 0.1255, 0.4466, 0.6768], ["P", "8f", 0.1947, 0.4506, 0.883], ["O", "8f", 0.0802, 0.2547, 0.8751], ["O", "8f", 0.1539, 0.1491, 0.1146], ["O", "8f", 0.1839, 0.3364, 0.3176], ["F", "8f", 0.1571, 0.4339, 0.4805]], "relaxed_in": "r²SCAN", "starting_structure": "a measured one from the Crystallography Open Database"}, "ground_state": {"method": "r²SCAN", "program": "our DFT code", "energy_above_hull_meV_per_atom": 4, "magnetic_order": "none"}, "notes_on_the_results": {"notes": ["VASP then ran HSE06 on three of the defect's structures and on the perfect cell, with the atoms held. Those are the states that were stable in r²SCAN or might become so, and the hybrid hasn't tested any other charge. The valence-band top is the perfect cell's highest level, moved by r²SCAN's step from its k-point to the true top, and the gap of 2.7 eV is HSE06's by our DFT code.", "As the Fermi level rises through the gap, the defect's charge goes from 0 to −1. (0/−1) lies 0.72 eV above the valence-band top and 1.95 eV below the conduction-band bottom. No positive state was found to be stable in the gap (but no starting structure put a second hole into the first one's distortion).", "Counting from the valence-band top, the study from r²SCAN's energies, in the same gap, has (0/−1) at 1.32 eV. That study's energy at a charge of 0 isn't plain r²SCAN's, whose self-interaction tends to spread a carrier. The trapped hole's energy is taken from its orbital, as calculated in the same structure without that carrier.", "At a charge of −1, it has 1 P at 1.52 Å, where F had 1 P at 1.59 Å. At a charge of 0, with one unpaired electron and 44% of the atoms' spin on one Ag, it has 1 P at 1.51 Å, where F had 1 P at 1.59 Å.", "With self-interaction taken out, the study in r²SCAN traps a hole 1.32 eV from the valence-band top, at a charge of 0. Methods can differ by half an eV or more on such a carrier, even on one structure.", "HSE06 often makes so wide a gap too narrow, by a few tenths of an eV or, in the widest, by over 2 eV, so levels may lie further from one edge or both than is given, and one just inside the true gap may be missed."]}, "run_times": {"this_property": ["Our DFT code, r²SCAN single point (28 atoms, 24 k-points): 15 s on 4 vCPUs (AMD EPYC).", "Our DFT code, HSE06 single point with band energies (28 atoms, 42 k-points, bands at 2 k-points): 7.6 min on 16 vCPUs (AMD EPYC).", "Our DFT code, r²SCAN single point with band energies (28 atoms, 54 k-points, bands at 4 k-points): 11 s on 16 vCPUs (AMD EPYC).", "Our DFT code, r²SCAN DFPT Γ-point phonons, permittivity and Born charges with their ground state (28 atoms, 72 k-points, further k-points of its own for the field's response): 6.0 min on 16 vCPUs (AMD EPYC).", "pydefect, finite-size charge corrections, 20 runs: 2 to 6 s each on 4 vCPUs (AMD EPYC), summing to 60 s.", "Its runs, timed or not, include those on the perfect crystal, and the semilocal search for the defect's structures."]}}